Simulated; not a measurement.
{"formula": "MgGaF5", "space_group": "C222_1", "property": "point defect", "of": {"defect": "interstitial Ga"}, "method": {"name": "HSE06 supercell at one k-point, with the atoms held where r²SCAN left them after a search in PBEsol, and corrected for its size", "program": "VASP 6.6.1, with our DFT code for the band gap and the permittivities, and pydefect 0.10.1 for the correction"}, "notes": ["Charges from +3 to +1 were calculated, in a supercell of 84 atoms whose images lie 10.0 Å apart. There, at one mean-value k-point, away from Γ, VASP relaxed 15 defect structures with PBEsol, and then, with r²SCAN, the best at each charge that the defect held. A relaxation stops, often at its first step in the second functional, once it is predicted to gain under 4 meV more in the first or 8 meV in the second, and that gain is counted. One that runs out of steps may have up to 50 meV left. The size correction (after Kumagai and Oba) uses a static permittivity of 5.5 to 6.5 by axis.", "Only its likeliest places were calculated, so a lower one may have been missed. Only the nearest neighbours are listed, so longer bonds may be left out.", "The remaining notes are on the crystal's structure and ground state.", "The gap of a halide in r²SCAN is typically 25 to 35% too narrow, by our tests."], "caution": "Some of these results are doubtful; see the notes after them.", "structure": {"cell": {"a": 4.744, "b": 14.141, "c": 4.575}, "sites": [["Mg", "4b", 0, 0.1887, 0.25], ["Ga", "4b", 0, 0.4083, 0.25], ["F", "4a", 0.6626, 0, 0], ["F", "8c", 0.1716, 0.3026, 0.0338], ["F", "8c", 0.1953, 0.1018, 0.9973]], "relaxed_in": "r²SCAN", "starting_structure": "a calculated one, made by putting other elements into a structure from the Materials Project or the Crystallography Open Database and relaxing it with the learned potential PET-OMat"}, "values": {"host_band_gap_eV": 8.34, "stable_charges": null, "transition_levels": [{"charges": "+3/+1", "above_valence_band_eV": 5.48, "below_conduction_band_eV": 2.86}, {"charges": "+1/0", "above_valence_band_eV": null, "below_conduction_band_eV": null}]}, "ground_state": {"method": "r²SCAN", "program": "our DFT code", "energy_above_hull_meV_per_atom": 17, "magnetic_order": "none"}, "notes_on_the_results": {"notes": ["VASP then ran HSE06 on five of the defect's structures and on the perfect cell, with the atoms held. Those are the states that were stable in r²SCAN or might become so, and the hybrid hasn't tested any other charge. The valence-band top is the perfect cell's highest level, moved by r²SCAN's step from its k-point to the true top, and the gap of 8.3 eV is HSE06's by our DFT code.", "The study in r²SCAN has these doubts. No charge more negative than +1 was calculated. The defect may rearrange again to take more carriers, so which of those are stable isn't known. The hybrid ran only on its structures, so a level beside a charge of 0 isn't settled here either.", "As the Fermi level rises through the gap, the defect's charge seems to go from +3 to +1, then 0. (+3/+1) lies 5.48 eV above the valence-band top and 2.86 eV below the conduction-band bottom. It takes more than one electron at once (negative U), and there the charge +2 lies 0.28 eV higher. (+1/0) isn't settled: at a charge of 0, its electron might trap itself in so polar a crystal, and no distortion that would trap it was calculated. It isn't known whether the defect can turn negative.", "Counting from the valence-band top, the study from r²SCAN's energies, in the same gap, has (+3/+1) at 5.44 eV; (+1/0) not settled. Not all of that study's levels are settled.", "At a charge of +3, it has 6 F at 1.88 to 1.95 Å, and one Mg atom has moved 2.7 Å away from it. At a charge of +1, it has 6 F at 2.19 to 2.42 Å, and one Mg atom has moved 2.6 Å away from it.", "Where this defect's charge is +3, +2 or +1, an atom has left its site, or a carrier lies some way off, so the defect has no clear centre. The size correction's point charge is then put at whichever of several places, among the defect's parts, makes the correction largest. One point charge describes so extended a defect only roughly, so those energies and their levels are less sure.", "At charges of +3 and +1, four of the structures began with this Ga exchanged with a nearby Mg. Low-lying results were relaxed at neighbouring charges too. The promising ones were relaxed with r²SCAN too, and were to count only where they lay over 0.05 eV below the best other structure. In VASP's runs with r²SCAN, those led to a lower structure than the rest of the search did, by 0.63 eV at +3 and 0.38 eV at +2. At +2 and +1 the hybrid was run both on the best of those structures and on the best other one, and took the lower by its own energies. At +1 that is the first of the two, which isn't r²SCAN's choice. At +3, +2 and +1 this Ga has taken the place of one Mg, and lies 0.23 Å from that site. So the defect is there really Ga on Mg's site, with an interstitial Mg 2.80 to 2.95 Å away. At +3 that Mg has 6 F at 1.94 to 1.98 Å. No barrier between the forms was calculated, so a higher one may persist, with other levels. With a shallow or a trapped carrier, the defect keeps the form that it has at the charge which binds that carrier. At +1 a structure with this Ga on Mg's site and one with it as an ordinary interstitial are about equally low, so which of them the defect takes is uncertain. Once this Ga has the site of one Mg, and that atom lies about 3.4 Å away or more, the two are taken as separate defects, and aren't counted here. In PBEsol such a pair lies below the structure that is counted, by about 0.2 eV at +3, with the Mg 3.6 Å away. So there, and perhaps at other charges, the defect is only metastable. Once it has parted, its energies, levels and stable charges would be those two defects', and not these.", "HSE06 often makes so wide a gap too narrow, by a few tenths of an eV or, in the widest, by over 2 eV, so levels may lie further from one edge or both than is given, and one just inside the true gap may be missed."], "on_the_method": {"known_error": "This sort of defect wasn't checked systematically, but donors' levels deeper than 0.1 eV were 0.3 eV from measured ones on average, and anion vacancies' 0.5 eV."}}, "run_times": {"this_property": ["Our DFT code, r²SCAN single point (14 atoms, 75 k-points): 11 s on 4 vCPUs (Intel Xeon).", "Our DFT code, HSE06 single point (14 atoms, 36 k-points): 16 s on 16 vCPUs (AMD EPYC).", "Our DFT code, r²SCAN single point with band energies (14 atoms, 144 k-points, bands at 4 k-points): 12 s on 4 vCPUs (AMD EPYC).", "Our DFT code, r²SCAN DFPT Γ-point phonons, permittivity and Born charges with their ground state (14 atoms, 75 k-points, further k-points of its own for the field's response): 27 s on 16 vCPUs (AMD EPYC).", "pydefect, finite-size charge corrections, 26 runs: 2 to 5 s each on 4 vCPUs, summing to 76 s.", "Its runs, timed or not, include those on the perfect crystal, and the semilocal search for the defect's structures."]}}